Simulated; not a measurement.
{"subject": "Diffusion of one Cu adatom on bare InAs(110)", "series": ["Adatoms on bare InAs(110), in which the adatom changes", "Cu adatoms on bare faces of compounds and semiconductors, in which the substrate changes"], "substrate": "The cell has In₃₀As₃₀ and one adatom, in 12.90 × 12.16 Å at 90°, and is 24.6 Å high. The slab was cut from the bulk crystal, with 5 atomic layers and a bare, relaxed back. The lowest 2 are held. Its lattice constants are r²SCAN+rVV10's. The clean slab was relaxed in each semilocal method, also from one random shake, which found nothing lower by over 0.02 eV.", "method": {"r²SCAN+rVV10": "Plane-wave PAW in the DFT code, with a cutoff of 450 eV (the middle of a smooth one), 2 × 2 k-points shifted off Γ, Gaussian smearing of 0.01 eV extrapolated to zero, and a dipole correction. Spin is collinear, with a free moment. Each site and saddle is converged to 0.03 eV/Å on DFT's own forces, and each saddle's DFT curvature along its path is negative or nearly zero, unless a doubt says otherwise. Forces had an SCF tolerance of 1e-6 eV an atom, which is looser than the default. Each energy had the default, and the program's search for lower electronic states.", "rev-vdW-DF2": "Converged in the same way in the same cell, with a cutoff of 420 eV. r²SCAN+rVV10's points didn't give its barriers, so it had a search of its own, from those paths.", "PBEsol": "Converged in the same way in the same cell, with a cutoff of 420 eV. r²SCAN+rVV10's points didn't give its barriers, so it had a search of its own, from those paths.", "HSE06+D3(BJ)": "Single points on r²SCAN+rVV10's structures, at 420 eV, with the search for lower electronic states. D3 has its published weights, under which its coefficients can jump along a path, so the barriers are HSE06's without it. Only each route's highest saddle was repeated.", "search": "The learned potential PET-MAD-S v1.6.0, corrected to this case's 186 r²SCAN+rVV10 points, proposed the structures. From 16 unlike places it found 2 sites and traced 4 paths between sites. Exchange with the surface's atoms isn't covered. Every energy here is DFT's, but which sites a saddle joins, and the stability of each point in other directions, rest on that corrected potential. Further rounds let routes stop at minima beneath the surface that lie above the lowest site, but DFT converged no lower route, so the sites and routes are the earlier rounds'.", "left_out": "The energies have no zero-point or thermal part, and no spin–orbit coupling. The cell is neutral, and the surface has no defects but those named."}, "known_errors": ["Against 87 measured barriers on flat faces, mostly of metals, r²SCAN+rVV10's median error is 26% (0.08 eV), more often too high than too low, which misses our mark of 20%. Between cases that share an adatom or a substrate and differ by over 0.1 eV, it has the right order in 169 of 186 pairs, with a mean error of 47% of the mean difference. The measurements have errors too, and those of different laboratories sometimes differ severalfold. Only 9 of them aren't on metals (Ge(001), Si(001), TiO2(110), graphene), and there the median error is 31% (0.09 eV), or 26% in PBEsol.", "Against 26 measured adsorption energies of metal atoms, nearly all on metals, r²SCAN+rVV10's median error is 26% (0.53 eV; always guessing the measured median gives 15%), and it binds too strongly in 21. That misses our mark of 10%.", "A harder search from other starts, begun on another potential, was made for 19 random cases of this sort (4 slower ones, on the less symmetric faces above all, had not ended, and may do worse). It changed 1 of 18 barriers by over 0.03 eV (+0.12 eV), and 3 more had a value in only one of the searches. Rearranged structures are only met by chance, and it met one over 0.1 eV below the usual search's lowest in 4 of those cases. In one its lowest site was 0.1 eV (3%) lower.", "Thicker or wider slabs of this sort weren't tried with an adatom."], "meanings": "An adsorption energy is from the clean slab and the free atom, and is negative where the atom binds. A barrier for hopping is the highest saddle on the lowest route that was found from the adatom's lowest site to a copy of it, less that site's energy. A structure counts as rearranged, and not as a site, if an atom of the slab has left its place, or if the adatom lies over 2 Å below where it would touch the slab from above (by covalent radii).", "doubts": ["Some of these results are doubtful; see the notes after them."], "energies_eV": {"barrier for hopping, in the easiest direction": {"r²SCAN+rVV10": 0.354, "rev-vdW-DF2": 0.209, "PBEsol": 0.265, "HSE06": 0.37}, "barrier for hopping, in any other direction": {"r²SCAN+rVV10": 0.956, "rev-vdW-DF2": 0.858, "PBEsol": 0.988, "HSE06": 0.728}, "adsorption energy": {"r²SCAN+rVV10": -2.499, "rev-vdW-DF2": -2.162, "PBEsol": -2.58, "HSE06+D3(BJ)": -2.102}, "adsorption energy in the rearranged structure": {"r²SCAN+rVV10": -2.722}}, "agreement_between_methods": ["The barrier for hopping spans 0.161 eV among these 4 methods, or 54% of their mean size.", "The adsorption energy spans 0.478 eV among these 4 methods, or 20% of their mean size.", "They agree on the sign of each energy that more than one of them gives."], "routes_in_r²SCAN+rVV10": {"barrier for hopping, in the easiest direction": "The route runs along the [1-10] chains. On the corrected potential the route has 3 moves, of 2.6, 0.9 and 0.9 Å, and advances by (4.3, 0.0) Å.", "barrier for hopping, in any other direction": "The route runs across the [1-10] chains. On the corrected potential the route has 2 moves, of 5.8 and 0.9 Å, and advances by (0.0, 6.1) Å."}, "sites_and_saddles_in_r²SCAN+rVV10": {"lowest site": {"nearest_neighbours_A": "1 As at 2.38, 1 As at 2.48, 1 In at 2.60, 1 In at 2.70", "height_over_the_clean_slab's_outermost_atom_A": -0.28, "most_displaced_atom_of_the_slab": "In, by 0.54 Å", "adatom's_Bader_charge_e": 0.1, "adatom's_Hirshfeld_moment_muB": 0.2, "cell's_moment_muB": 1.0, "highest_filled_and_lowest_empty_level_at_the_sampled_k_points_from_the_vacuum_eV": {"r²SCAN+rVV10": [-4.6, -4.11], "HSE06+D3(BJ)": [-4.63, -3.88]}, "atoms_around_the_adatom_A": "Cu 0.00 0.00 0.00; As 1.19 -2.04 0.24; As -0.86 0.78 -2.19; In -0.83 2.47 0.01; In 1.32 -0.77 -2.23; In -0.96 -3.36 -0.47; As -3.03 -2.00 0.27; In -3.00 -0.75 -2.09; As 3.44 0.79 -2.13"}, "saddle of the hop in the easiest direction": {"energy_over_the_lowest_site_eV": 0.354, "nearest_neighbours_A": "1 As at 2.50, 1 In at 2.68, 1 As at 2.68, 1 In at 2.74, 1 In at 2.88", "height_over_the_clean_slab's_outermost_atom_A": -0.46, "most_displaced_atom_of_the_slab": "In, by 0.38 Å", "adatom's_Bader_charge_e": 0.07, "adatom's_Hirshfeld_moment_muB": 0.18, "cell's_moment_muB": 1.0, "highest_filled_and_lowest_empty_level_at_the_sampled_k_points_from_the_vacuum_eV": {"r²SCAN+rVV10": [-4.34, -3.98], "HSE06+D3(BJ)": [-4.26, -3.76]}, "adatom's_rough_share_of_the_motion_along_the_path": 0.22, "atoms_around_the_adatom_A": "Cu 0.00 0.00 0.00; As -0.24 -2.47 0.34; In -0.29 -1.50 -2.20; As 1.83 0.13 -1.96; In 1.85 2.02 -0.05; In -2.18 1.88 -0.07; As -2.38 0.12 -2.04; As -0.22 3.55 0.49"}, "saddle of the hop in another direction": {"energy_over_the_lowest_site_eV": 0.956, "nearest_neighbours_A": "1 As at 2.31, 1 In at 2.52", "height_over_the_clean_slab's_outermost_atom_A": 1.56, "most_displaced_atom_of_the_slab": "In, by 0.29 Å", "adatom's_Bader_charge_e": 0.06, "adatom's_Hirshfeld_moment_muB": 0.39, "cell's_moment_muB": 1.0, "highest_filled_and_lowest_empty_level_at_the_sampled_k_points_from_the_vacuum_eV": {"r²SCAN+rVV10": [-4.35, -3.81], "HSE06+D3(BJ)": [-4.24, -3.55]}, "adatom's_rough_share_of_the_motion_along_the_path": 0.83, "atoms_around_the_adatom_A": "Cu 0.00 0.00 0.00; As 1.51 0.48 -1.68; In -0.73 -1.02 -2.19; As -2.77 0.50 -1.54; In 3.72 -0.78 -2.27; In 1.47 1.88 -3.94"}, "other site 1": {"energy_over_the_lowest_site_eV": 0.033, "nearest_neighbours_A": "1 As at 2.52, 2 As at 2.59, 1 In at 2.69, 2 In at 3.04, 1 In at 3.11", "height_over_the_clean_slab's_outermost_atom_A": -0.33, "most_displaced_atom_of_the_slab": "In, by 0.57 Å", "adatom's_Bader_charge_e": 0.15, "adatom's_Hirshfeld_moment_muB": 0.18, "cell's_moment_muB": 1.0, "highest_filled_and_lowest_empty_level_at_the_sampled_k_points_from_the_vacuum_eV": {"r²SCAN+rVV10": [-4.56, -4.12]}, "atoms_around_the_adatom_A": "Cu 0.00 0.00 0.00; As 0.00 1.15 -2.24; As 2.02 -1.59 0.30; As -2.02 -1.59 0.30; In 0.00 2.69 -0.01; In 2.14 -0.39 -2.12; In -2.14 -0.39 -2.12; In 0.00 -3.08 -0.42"}, "rearranged structure": {"energy_over_the_lowest_site_eV": -0.223, "place": "beneath the surface", "nearest_neighbours_A": "1 As at 2.34, 2 As at 2.37, 1 In at 2.74", "height_over_the_clean_slab's_outermost_atom_A": -0.79, "most_displaced_atom_of_the_slab": "In, by 2.79 Å, with its neighbours 1 Cu at 2.74, 2 As at 3.13 Å", "adatom's_Bader_charge_e": 0.13, "adatom's_Hirshfeld_moment_muB": 0.15, "cell's_moment_muB": 1.0, "highest_filled_and_lowest_empty_level_at_the_sampled_k_points_from_the_vacuum_eV": {"r²SCAN+rVV10": [-4.91, -4.32]}, "atoms_around_the_adatom_A": "Cu 0.00 0.00 0.00; As 1.84 1.19 0.83; As -2.14 0.90 0.48; As -0.25 -1.75 -1.57; In 0.01 -2.29 1.50; In 1.90 2.53 -1.43; In -0.22 -0.31 -3.78; In -2.35 2.60 -1.53; In 4.07 0.11 0.11; In 1.88 -3.34 -1.64"}}, "in_the_other_searches": {"rev-vdW-DF2": {"lowest site": {"nearest_neighbours_A": "3 As at 2.57, 1 In at 2.73, 2 In at 3.08, 1 In at 3.15", "size_of_the_adatom's_moment_muB": 0.15}, "saddle of the easiest hop": {"nearest_neighbours_A": "1 As at 2.44, 1 In at 2.62, 1 In at 2.90", "size_of_the_adatom's_moment_muB": 0.12}}, "PBEsol": {"lowest site": {"nearest_neighbours_A": "1 As at 2.48, 2 As at 2.54, 1 In at 2.77, 2 In at 2.95, 1 In at 3.02", "size_of_the_adatom's_moment_muB": 0.14}, "saddle of the easiest hop": {"nearest_neighbours_A": "1 As at 2.50, 2 In at 2.63, 1 As at 2.68, 1 As at 2.86, 1 In at 3.06", "size_of_the_adatom's_moment_muB": 0.11}}}, "clean_surface": {"band_edges_on_a_Γ_centred_2x2_mesh_from_the_vacuum_eV": {"r²SCAN+rVV10": [-5.1, -4.14], "HSE06+D3(BJ)": [-5.23, -3.97]}, "the_same_at_the_k_points_of_the_adatom's_runs,_which_can_miss_the_edges": {"r²SCAN+rVV10": [-5.4, -3.71], "HSE06+D3(BJ)": [-5.54, -3.54]}}, "free_atom": {"moment_muB": {"r²SCAN+rVV10": 1.0, "rev-vdW-DF2": 1.0, "PBEsol": 1.0, "HSE06+D3(BJ)": 1.0}}, "notes_on_the_results": {"doubts": ["The search met a structure in which the atom has gone beneath the surface, or displaced or reacted with its atoms, and which is 0.22 eV lower in r²SCAN+rVV10, 0.37 eV lower in rev-vdW-DF2 and 0.23 eV lower in PBEsol. So any barriers are those of a metastable adatom, and the barrier to that structure, which wasn't calculated, may be lower.", "In r²SCAN+rVV10 a path between sites that is lower than the hop leads down into a rearranged structure, on the corrected potential. It wasn't counted as a hop, so the atom may well sink or react before it hops, and no rates are given.", "The separate search in rev-vdW-DF2 gave a lower barrier for hopping in the easiest direction. Its saddle isn't quite r²SCAN+rVV10's, so the difference may be a missed path's, and not the functional's."]}, "run_times": ["r²SCAN+rVV10 relaxation of a clean slab (60 atoms): 108 s on 16 vCPUs (AMD EPYC).", "search for sites and paths on the learned potential PET-MAD-S v1.6.0 (61 atoms): 211 s on 8 vCPUs (AMD EPYC).", "r²SCAN+rVV10 single points that steer the search in the DFT code, 28 runs (61 atoms): 53 to 406 s each on 16 vCPUs (AMD EPYC, Intel Xeon, Intel Xeon 6975P-C).", "search for sites and paths on the learned potential PET-MAD-S v1.6.0, corrected to the DFT points so far, 24 runs (61 atoms): 93 to 1,634 s each on 8 vCPUs (AMD EPYC, Intel Xeon).", "r²SCAN+rVV10 points that settle a minimum, and its search for lower states, in the DFT code, 10 runs (61 atoms): 391 to 1,264 s each on 16 vCPUs (AMD EPYC, Intel Xeon).", "r²SCAN+rVV10 points that settle a saddle, and its search for lower states, in the DFT code, 14 runs (61 atoms): 254 to 3,224 s each on 16 vCPUs (AMD EPYC, AMD EPYC 9R45, Intel Xeon, Intel Xeon Platinum 8488C).", "r²SCAN+rVV10 single point of a clean slab, with the search for lower states, in the DFT code (60 atoms): 151 s on 16 vCPUs (AMD EPYC).", "r²SCAN+rVV10 states of a free atom in the DFT code (1 atoms): 31 s on 8 vCPUs (AMD EPYC).", "r²SCAN+rVV10 single point of a clean slab, for its band edges, in the DFT code (60 atoms): 16 s on one H200.", "r²SCAN+rVV10 single points for the adatom's vibrations in the DFT code, 2 runs (61 atoms): 310 to 440 s each on 16 vCPUs (AMD EPYC, Intel Xeon 6975P-C).", "rev-vdW-DF2 relaxation of a clean slab, 2 runs (60 atoms): 60 to 90 s each on 16 vCPUs (AMD EPYC).", "rev-vdW-DF2 single point of a clean slab, with the search for lower states, in the DFT code (60 atoms): 99 s on 16 vCPUs (AMD EPYC).", "rev-vdW-DF2 states of a free atom in the DFT code (1 atoms): 23 s on 8 vCPUs (AMD EPYC).", "rev-vdW-DF2 points that settle a minimum, and its search for lower states, in the DFT code, 5 runs (61 atoms): 270 to 871 s each on 16 vCPUs (AMD EPYC, AMD EPYC 9755, Intel Xeon).", "rev-vdW-DF2 points that settle a saddle, and its search for lower states, in the DFT code, 4 runs (61 atoms): 208 to 656 s each on 16 vCPUs (AMD EPYC, Intel Xeon).", "rev-vdW-DF2 single points that steer the search in the DFT code, 9 runs (61 atoms): 69 to 159 s each on 16 vCPUs (AMD EPYC, AMD EPYC 9R45, Intel Xeon, Intel Xeon 6975P-C).", "PBEsol relaxation of a clean slab, 2 runs (60 atoms): 11 to 75 s each on 16 vCPUs (AMD EPYC).", "PBEsol single point of a clean slab, with the search for lower states, in the DFT code (60 atoms): 97 s on 16 vCPUs (AMD EPYC).", "PBEsol states of a free atom in the DFT code (1 atoms): 11 s on 8 vCPUs (AMD EPYC).", "PBEsol points that settle a minimum, and its search for lower states, in the DFT code, 5 runs (61 atoms): 338 to 836 s each on 16 vCPUs (AMD EPYC 9755, Intel Xeon, Intel Xeon 6975P-C).", "PBEsol points that settle a saddle, and its search for lower states, in the DFT code, 2 runs (61 atoms): 575 to 757 s each on 16 vCPUs (AMD EPYC 9755, Intel Xeon 6975P-C).", "PBEsol single points that steer the search in the DFT code, 7 runs (61 atoms): 55 to 343 s each on 16 vCPUs (AMD EPYC, Intel Xeon, Intel Xeon Platinum 8175M, Intel Xeon Platinum 8488C).", "HSE06+D3(BJ) single point of a clean slab, with the search for lower states, in the DFT code (60 atoms): 39 s on one H200.", "HSE06+D3(BJ) states of a free atom in the DFT code (1 atoms): 22 s on 8 vCPUs (AMD EPYC).", "HSE06+D3(BJ) single point of a clean slab, for its band edges, in the DFT code (60 atoms): 11 s on one H200.", "HSE06+D3(BJ) single points, with the search for lower states, in the DFT code (61 atoms): 4,922 s on 32 vCPUs (AMD EPYC 9755)."]}